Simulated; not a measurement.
{"material": "amorphous SiO₂/largely crystalline HfO₂ with an oxide layer of 75% Ga and 25% Al", "family": "dipole layers between amorphous silica and largely crystalline hafnia", "design": {"dopant": "Al", "codopant": "Ga", "share": 75}, "added_cations_1e14_per_cm2": {"Al": 1.81, "Ga": 5.44}, "method": "Learned potentials made this structure. NEP89 quenched the two films, and PET-MAD relaxed them, and then, with every mass set to 25 u, melted the middle of the stack at 5000 K, held it at 3200 K for 4.5 ps, cooled it to 1400 K in 9 ps and then to 100 K, and relaxed it. r²SCAN at 500 eV (PAW, Γ point, dipole correction) then relaxed it for up to 12 steps, towards 0.12 eV/Å. Atoms tagged 0 stayed where the potentials put them, and those tagged 2 moved as one body. The undoped stacks' and crystalline oxides' values were calculated beforehand in the DFT code, with the same PAW files. A threshold shift is the vacuum step of a blank, which is the same stack with a layer of HfO₂, less this stack's.", "check_against_measurements": "This method missed its check: for six elements, differences between mean shifts were 0.32 V off, where 0.25 was allowed and predicting no change gives 0.44. That supports a large change's direction, and not its size. The other quantities are unchecked. Measured with Al alone, in other stacks: +40 mV for each 10¹⁴/cm² (Suarez-Segovia et al., IEEE Electron Device Letters), and +0.12 V for 0.56 nm of its oxide (Zheng et al., IEEE Transactions on Electron Devices, 2022). No measured shift was compared for Ga.", "limits": "There is no silicon channel, gate metal or fixed charge, and the layer was put at the interface by hand. The potentials have no explicit long-range electrostatics. PET-MAD's energies favour large dipoles more than r²SCAN's do, so it probably exaggerates differences between layers. The slab's free faces can set its gap. The melt's height is fixed by an assumed volume for each oxide, which the added thickness mostly repeats.", "note": "This is one small glass. Its step scatters from glass to glass by 0.6 to 1.2 V, depending on the layer, so only the mean of many is a prediction. A state's shares are as the DFT code divides it among the atoms, and another division would give other shares.", "zero_of_the_shifts": "The blank only adds HfO₂ to HfO₂, which should shift nothing, yet its vacuum step lies 0.26 ± 0.05 V from that of the stack with no layer, for an unknown cause. So the zero of these shifts is unsure by about that much, and those from the blank were mostly more negative than the measured ones.", "threshold_shift_of_all_cells_V": {"mean": 0.098, "standard_error": 0.073, "cells": 128, "mean_from_the_stack_with_no_layer": 0.363}, "r2SCAN": {"vacuum_step_hafnia_less_silica_eV": -2.542, "slab_gap_eV": 3.218, "highest_filled_state_shares": {"Si": 0.01, "O": 0.95, "Hf": 0.0, "Ga": 0.04, "Al": 0.0}, "lowest_empty_state_shares": {"Si": 0.0, "O": 0.45, "Hf": 0.51, "Ga": 0.03, "Al": 0.0}, "threshold_shift_V": 1.069, "largest_force_left_eV_per_angstrom": 0.105, "dopants": {"Al": {"effective_coordination_number": 3.94, "oxygen_bond_angstrom": 1.771, "share_of_its_oxygens_on_Si": 0.5, "share_of_its_oxygens_on_Hf": 0.38}, "Ga": {"effective_coordination_number": 3.74, "oxygen_bond_angstrom": 1.855, "share_of_its_oxygens_on_Si": 0.5, "share_of_its_oxygens_on_Hf": 0.39}}, "Si_O_Si_bridges": 39, "oxygens_on_one_Si": 18, "O_O_bonds": 0}, "structure_from_the_learned_potentials": {"cell_angstrom": [10.5, 10.5, 29.0], "elements": "Si Si O O O O O Si O O Si O O O Si O O O Si O O Si Si O O O O Si O O O O Si O Si O Si O Si O O O O O Si O Si Si Si O O Si Si O O O O O O Si O O O O O Si O Si Si O Si O O O O Hf O Hf Hf Hf O O O O O O Hf Hf Hf O O O Hf Hf Hf O O O O O Hf O O O O Hf Hf O O Hf O Hf O O O Hf Hf O O O Hf Hf O O Hf O Hf Hf O Hf O Hf O O O O O O O O O O O O Ga O O O Ga O Al O Ga Al Ga O O Ga O O O O O Ga", "tags": "00011101010000001100100100011011000111101101111110000000010110110001011022212212211211211212211211212222111122221212121212111122212211111111222211111111111111111111", "positions_angstrom": [[7.484, 8.54, 6.399], [7.099, 0.85, 6.388], [1.597, 6.34, 6.057], [5.401, 0.774, 12.236], [2.225, 5.079, 12.946], [8.456, 10.306, 11.86], [4.735, 9.194, 9.066], [1.966, 9.076, 11.821], [6.748, 2.186, 5.521], [0.5, 9.713, 11.573], [2.865, 2.581, 6.524], [6.34, 3.605, 7.632], [8.898, 7.745, 6.446], [1.711, 3.65, 6.087], [1.023, 4.974, 6.698], [5.766, 0.5, 7.288], [10.325, 6.135, 12.87], [5.423, 7.329, 14.597], [5.43, 6.338, 6.163], [4.28, 2.982, 5.884], [5.019, 4.126, 12.332], [6.027, 9.98, 8.538], [9.657, 0.68, 8.218], [9.731, 2.773, 11.605], [5.428, 6.012, 7.778], [2.886, 7.628, 8.014], [1.308, 4.886, 8.3], [1.433, 1.038, 16.48], [1.329, 6.242, 10.664], [9.919, 5.189, 6.507], [6.422, 0.378, 9.804], [7.741, 5.325, 12.293], [6.574, 5.019, 8.415], [10.076, 2.051, 9.012], [5.82, 3.424, 6.091], [1.668, 2.934, 10.375], [5.748, 1.494, 10.772], [6.754, 9.123, 16.297], [1.316, 6.258, 12.318], [6.456, 7.503, 5.733], [4.279, 2.021, 10.286], [9.972, 4.59, 9.899], [7.07, 8.876, 7.947], [1.926, 7.716, 12.697], [5.02, 5.07, 10.967], [6.302, 4.884, 9.975], [6.536, 3.655, 16.164], [4.004, 0.657, 13.161], [9.491, 9.496, 10.937], [3.097, 2.569, 8.124], [2.08, 8.963, 5.928], [1.762, 10.338, 6.758], [2.645, 7.499, 6.409], [8.332, 1.097, 7.408], [2.472, 10.2, 8.202], [7.482, 9.965, 5.588], [10.321, 6.966, 8.457], [2.572, 8.71, 10.379], [4.007, 6.961, 5.72], [0.486, 5.768, 9.396], [4.521, 0.205, 14.623], [2.395, 1.121, 6.003], [9.485, 10.043, 9.377], [3.718, 4.524, 10.097], [0.201, 0.15, 7.088], [9.241, 6.435, 7.336], [7.943, 5.784, 8.028], [10.492, 3.043, 10.23], [3.154, 8.936, 8.936], [9.103, 7.924, 11.021], [3.146, 3.03, 9.668], [5.884, 4.93, 5.435], [5.539, 4.128, 21.548], [5.542, 7.628, 21.542], [8.067, 0.635, 21.743], [0.09, 7.726, 19.379], [8.064, 7.633, 21.74], [4.283, 0.628, 23.126], [5.328, 0.752, 19.212], [9.533, 4.13, 23.138], [2.813, 7.625, 21.733], [6.879, 0.545, 17.967], [1.5, 5.951, 19.879], [0.292, 0.641, 21.544], [4.295, 2.654, 18.673], [2.408, 2.214, 15.994], [4.284, 4.126, 23.131], [5.873, 0.621, 15.982], [7.758, 9.152, 18.072], [5.573, 2.38, 23.506], [6.811, 5.746, 19.93], [0.288, 4.128, 21.555], [9.533, 7.631, 23.126], [8.176, 5.782, 18.356], [0.304, 4.074, 19.351], [3.133, 2.374, 23.56], [1.783, 4.211, 17.959], [1.362, 2.458, 20.035], [0.324, 9.383, 23.489], [9.496, 9.674, 19.046], [1.701, 9.379, 22.021], [0.291, 7.627, 21.544], [2.817, 0.631, 21.735], [3.134, 9.376, 23.547], [6.482, 4.504, 17.647], [0.283, 0.744, 19.496], [5.513, 4.075, 19.496], [9.429, 4.372, 17.58], [8.383, 5.886, 23.559], [9.536, 0.632, 23.129], [5.544, 0.638, 21.546], [1.697, 2.378, 22.034], [7.726, 2.603, 13.606], [5.572, 9.379, 23.493], [4.236, 5.81, 19.442], [6.949, 5.881, 22.031], [2.736, 9.418, 17.877], [8.064, 4.132, 21.752], [7.725, 2.582, 16.302], [3.134, 5.881, 23.557], [5.212, 7.673, 19.468], [6.952, 9.383, 22.03], [7.133, 10.499, 14.371], [7.673, 7.483, 13.464], [5.336, 6.44, 16.351], [6.526, 2.397, 19.936], [4.282, 7.626, 23.121], [1.696, 5.876, 22.034], [8.386, 9.382, 23.558], [2.648, 6.003, 18.18], [0.323, 5.883, 23.505], [6.949, 2.382, 22.036], [6.735, 9.141, 19.793], [3.184, 2.04, 13.239], [4.408, 0.191, 17.402], [1.461, 7.645, 17.881], [9.564, 5.831, 19.736], [1.444, 9.344, 19.829], [9.611, 2.271, 18.869], [4.187, 9.408, 19.524], [8.385, 2.381, 23.565], [5.572, 5.88, 23.498], [0.325, 2.378, 23.508], [2.813, 4.127, 21.748], [8.107, 3.526, 12.084], [10.382, 1.49, 16.386], [6.542, 7.203, 17.892], [1.87, 10.011, 16.124], [3.475, 3.188, 17.026], [6.436, 4.996, 15.233], [9.266, 2.62, 17.13], [1.746, 0.78, 18.134], [7.67, 0.976, 12.91], [8.843, 6.774, 12.295], [6.848, 8.701, 14.474], [2.995, 10.079, 12.541], [6.948, 2.501, 11.01], [6.241, 6.176, 13.153], [5.142, 6.518, 11.685], [5.23, 2.68, 16.069], [4.008, 7.629, 17.545], [9.077, 7.521, 17.887], [3.865, 5.073, 16.689], [3.301, 3.714, 12.794]]}, "structure_after_r2SCAN": {"cell_angstrom": [10.5, 10.5, 29.0], "elements": "Si Si O O O O O Si O O Si O O O Si O O O Si O O Si Si O O O O Si O O O O Si O Si O Si O Si O O O O O Si O Si Si Si O O Si Si O O O O O O Si O O O O O Si O Si Si O Si O O O O Hf O Hf Hf Hf O O O O O O Hf Hf Hf O O O Hf Hf Hf O O O O O Hf O O O O Hf Hf O O Hf O Hf O O O Hf Hf O O O Hf Hf O O Hf O Hf Hf O Hf O Hf O O O O O O O O O O O O Ga O O O Ga O Al O Ga Al Ga O O Ga O O O O O Ga", "tags": "00011101010000001100100100011011000111101101111110000000010110110001011022212212211211211212211211212222111122221212121212111122212211111111222211111111111111111111", "positions_angstrom": [[7.484, 8.54, 6.399], [7.099, 0.85, 6.388], [1.597, 6.34, 6.057], [5.229, 0.555, 12.214], [2.202, 5.113, 12.958], [8.359, 10.222, 11.871], [4.735, 9.194, 9.066], [1.868, 9.109, 11.799], [6.748, 2.186, 5.521], [0.382, 9.647, 11.525], [2.865, 2.581, 6.524], [6.34, 3.605, 7.632], [8.898, 7.745, 6.446], [1.711, 3.65, 6.087], [1.023, 4.974, 6.698], [5.766, 0.5, 7.288], [10.294, 6.171, 12.841], [5.34, 6.981, 14.43], [5.43, 6.338, 6.163], [4.28, 2.982, 5.884], [5.01, 4.407, 12.348], [6.027, 9.98, 8.538], [9.657, 0.68, 8.218], [9.736, 2.746, 11.606], [5.428, 6.012, 7.778], [2.886, 7.628, 8.014], [1.308, 4.886, 8.3], [1.144, 0.541, 16.45], [1.331, 6.256, 10.655], [9.919, 5.189, 6.507], [6.407, 0.405, 9.795], [7.721, 5.244, 12.255], [6.574, 5.019, 8.415], [10.076, 2.051, 9.012], [5.82, 3.424, 6.091], [1.658, 2.914, 10.39], [5.681, 1.387, 10.856], [6.562, 8.731, 16.228], [1.293, 6.293, 12.301], [6.456, 7.503, 5.733], [4.265, 2.045, 10.351], [9.982, 4.589, 9.913], [7.07, 8.876, 7.947], [1.905, 7.751, 12.691], [4.973, 5.135, 10.826], [6.288, 4.748, 9.955], [6.276, 3.19, 16.356], [3.887, 0.625, 13.187], [9.381, 9.446, 10.899], [3.097, 2.569, 8.124], [2.08, 8.963, 5.928], [1.762, 10.338, 6.758], [2.645, 7.499, 6.409], [8.332, 1.097, 7.408], [2.472, 10.2, 8.202], [7.482, 9.965, 5.588], [10.321, 6.966, 8.457], [2.579, 8.767, 10.399], [4.007, 6.961, 5.72], [0.483, 5.768, 9.39], [4.337, 0.002, 14.607], [2.395, 1.121, 6.003], [9.411, 10.046, 9.363], [3.662, 4.511, 10.081], [0.201, 0.15, 7.088], [9.241, 6.435, 7.336], [7.943, 5.784, 8.028], [10.486, 3.036, 10.231], [3.154, 8.936, 8.936], [9.024, 7.863, 10.928], [3.123, 2.998, 9.667], [5.884, 4.93, 5.435], [5.156, 3.604, 21.557], [5.158, 7.105, 21.55], [7.683, 0.111, 21.751], [-0.224, 7.203, 19.371], [7.68, 7.109, 21.748], [3.899, 0.105, 23.134], [4.98, 0.24, 19.213], [9.149, 3.607, 23.146], [2.429, 7.102, 21.741], [6.572, 0.041, 18.039], [1.149, 5.448, 19.844], [-0.092, 0.118, 21.553], [3.928, 2.168, 18.656], [2.107, 1.725, 15.974], [3.9, 3.603, 23.14], [5.68, 0.272, 16.012], [7.456, 8.653, 18.072], [5.189, 1.857, 23.514], [6.414, 5.317, 19.941], [-0.095, 3.605, 21.563], [9.149, 7.108, 23.135], [7.833, 5.247, 18.367], [-0.018, 3.564, 19.31], [2.75, 1.851, 23.569], [1.487, 3.719, 17.924], [1.021, 1.948, 20.035], [-0.059, 8.86, 23.497], [9.177, 9.182, 19.005], [1.317, 8.856, 22.03], [-0.093, 7.104, 21.552], [2.433, 0.108, 21.744], [2.75, 8.853, 23.555], [6.31, 3.776, 17.91], [-0.024, 0.22, 19.488], [5.113, 3.555, 19.527], [9.118, 3.845, 17.567], [7.999, 5.363, 23.568], [9.152, 0.109, 23.138], [5.16, 0.115, 21.555], [1.313, 1.855, 22.043], [7.928, 2.475, 13.752], [5.189, 8.856, 23.502], [3.865, 5.312, 19.43], [6.565, 5.357, 22.04], [2.466, 8.922, 17.813], [7.681, 3.608, 21.76], [7.376, 1.995, 16.337], [2.751, 5.358, 23.566], [4.908, 7.127, 19.448], [6.568, 8.86, 22.038], [6.956, 10.331, 14.376], [7.549, 7.46, 13.264], [5.03, 6.112, 16.183], [6.112, 1.86, 19.988], [3.898, 7.102, 23.13], [1.313, 5.352, 22.042], [8.002, 8.858, 23.566], [2.331, 5.519, 18.126], [-0.06, 5.36, 23.514], [6.565, 1.859, 22.045], [6.427, 8.565, 19.79], [3.383, 2.158, 13.363], [4.14, -0.302, 17.376], [1.15, 7.169, 17.878], [9.206, 5.268, 19.751], [1.078, 8.834, 19.871], [9.31, 1.737, 18.826], [3.861, 8.883, 19.506], [8.001, 1.858, 23.574], [5.189, 5.356, 23.506], [-0.059, 1.855, 23.517], [2.43, 3.604, 21.757], [8.145, 3.442, 12.216], [10.087, 0.969, 16.35], [6.202, 6.678, 17.802], [1.621, 9.528, 16.075], [3.172, 2.741, 16.969], [6.295, 4.622, 15.602], [8.973, 2.096, 17.093], [1.427, 0.25, 18.111], [7.636, 0.892, 12.983], [8.797, 6.717, 12.207], [6.719, 8.519, 14.4], [2.698, 10.26, 12.555], [6.855, 2.341, 11.357], [6.133, 6.181, 12.847], [5.143, 6.65, 11.338], [4.943, 2.282, 16.134], [3.698, 7.157, 17.492], [8.746, 6.994, 17.937], [3.616, 4.642, 16.649], [3.319, 3.784, 12.755]]}, "run_times": ["melt and quench of 2 cells with the learned potential PET-MAD, 64 runs (164 atoms): 2,758 to 4,999 s each on 4 vCPUs (AMD EPYC, Intel Xeon).", "r²SCAN relaxation, 128 runs (164 atoms): 114 to 558 s each on 16 vCPUs (AMD EPYC, Intel Xeon).", "HSE06 single point, 4 runs (164 atoms): 427 to 525 s each on 16 vCPUs (AMD EPYC)."]}